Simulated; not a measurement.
{"formula": "Fe4N", "space_group": "Pm-3m", "property": "relaxed structure and ground state", "method": {"name": "BLYP", "program": "dft", "in_general": "The crystal is relaxed with density functional theory in a plane-wave PAW code, using BLYP, a GGA functional, with spin. DFT starts from a learned potential's guess (PET-MAD or PET-OMat) where that lies near the starting structure, and from the starting structure too where the guess goes far. A few collinear magnetic orders are tried wherever a moment survives, and the relaxation keeps the starting symmetry unless such an order lowers it. All this is at 0 K, for perfectly ordered crystals, without zero-point energy, spin–orbit coupling, a Hubbard U or long-range dispersion forces.", "caveats": ["This is the accepted structure, with N in an octahedron of Fe. It has also been described in P-43m."]}, "structure": {"cell": {"a": 3.845}, "sites": [["Fe", "1a", 0, 0, 0], ["Fe", "3c", 0, 0.5, 0.5], ["N", "1b", 0.5, 0.5, 0.5]], "relaxed_in": "BLYP", "starting_structure": "a calculated one from the Alexandria database", "before_relaxation": {"space_group": "Pm-3m", "cell": {"a": 3.793}, "sites": [["Fe", "1a", 0, 0, 0], ["Fe", "3c", 0, 0.5, 0.5], ["N", "1b", 0.5, 0.5, 0.5]]}}, "values": {"volume_Å3_per_atom": 11.37, "density_g_per_cm3": 6.93, "formation_energy_eV_per_atom": 0.002, "band_gap_eV": 0.0, "magnetic_order": "ferromagnetic", "net_spin_moment_μB_per_formula_unit": 10.03, "largest_atomic_spin_moment_μB": 2.96}, "notes_on_the_results": {"notes": ["Relaxed Fe₄N: space group Pm-3m, 5 atoms in the primitive cell, 11.37 Å³ per atom, 6.93 g/cm³", "Neighbours: Fe1 has 12 Fe at 2.72 Å [cuboctahedron]. Fe2 has 2 N at 1.92 Å (180° apart) and 12 Fe at 2.72 Å. N has 6 Fe at 1.92 Å [NFe₆ octahedron].", "Formation energy: 0.002 eV per atom, from ferromagnetic bcc Fe (space group Im-3m) and N₂ molecules.", "Magnetism: ferromagnetic, with a net moment of 10.03 μB per formula unit (μ₀M = 2.056 T). The pairs that N bridges at over 140° are Fe–N–Fe at 3.84 Å (180°). The moments within atomic spheres, whose radii are about 0.4 of each atom's shortest bond and so grow with it, are Fe1 2.96, Fe2 2.21, N 0.05 μB.", "This is the lowest state found from 16 collinear starts. On the structure relaxed from parallel spins, rougher runs with fewer k-points give the states these energies in meV per Fe, by the share of pairs that are opposed: parallel, 0; 1/3 of Fe1–Fe2 at 2.72 Å, 2/3 of Fe2–Fe2 at 2.72 Å and 1/3 of bridged Fe2–Fe2 at 3.84 Å, +54; 1/4 of Fe1–Fe2 at 2.72 Å, 1/4 of Fe2–Fe2 at 2.72 Å and half of bridged Fe2–Fe2 at 3.84 Å, +67; half of Fe1–Fe2 at 2.72 Å, half of Fe2–Fe2 at 2.72 Å and all of bridged Fe2–Fe2 at 3.84 Å, +151. With each relaxed and with the full k-points, the best other state lies 18.4 meV per Fe higher. The best other state turns over less often than the simplest orders do, as with two layers up and two down, or unevenly, as with one spin in four. The lowest of those simplest orders lies at +166 meV per Fe with the full k-points. The list leaves out further states, from +67 up.", "Band gap (BLYP): none, so it is a metal. The density of states at the Fermi level, averaged over about 0.1 eV, is 0.87 per eV per atom. Its spin polarisation is 60%, in favour of the minority spin."]}, "run_times": {"this_calculation": ["The learned potential PET-OMat, first guess at the structure, which DFT may not use (5 atoms): 9 s on 4 vCPUs (AMD EPYC).", "BLYP single point, 23 runs: from 4 s (5 atoms, 9×9×9 k-mesh, light settings) to 27 s (10 atoms, 1,024 k-points, spin-polarised) on 4 vCPUs, summing to 3.2 min.", "BLYP single point (20 atoms, 256 k-points, spin-polarised, light settings): 17 s on 16 vCPUs (Intel Xeon).", "BLYP relaxation, 4 runs (5 atoms, spin-polarised): from 7 s (686 k-points, 8 steps) to 65 s (686 k-points, 6 steps) on 4 vCPUs, summing to 1.8 min.", "BLYP relaxation, 2 runs (10 atoms, 384 k-points, spin-polarised, 7 steps): 17 s each on 16 vCPUs (Intel Xeon).", "BLYP single point, 3 runs (spin-polarised, light settings): from 3 s (5 atoms, 500 k-points) to 2.3 min (10 atoms, 432 k-points) on 4 vCPUs (AMD EPYC), summing to 4.0 min.", "BLYP single point with band energies (5 atoms, 2,048 k-points, bands at 140 k-points, spin-polarised): 10 s on 4 vCPUs (AMD EPYC).", "Together these used 51 vCPU-minutes."]}}